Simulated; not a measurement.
{"formula": "MgO", "space_group": "Fm-3m", "property": "point defect", "of": {"defect": "Sc on Mg's site"}, "method": {"name": "HSE06 supercell at one k-point, with the atoms relaxed from where r²SCAN left them after a search in PBEsol, and corrected for its size, with r²SCAN's changes of energy in a larger supercell of 160 atoms", "program": "VASP 6.6.1, with our DFT code for the band gap and the permittivities, and pydefect 0.10.1 for the correction", "known_error": "Twenty donors' levels were 0.13 eV from measured ones on average, but the eight deeper than 0.1 eV were 0.3 off and the worst 1.2; those tests had no larger supercell and no relaxation in the hybrid."}, "notes": ["Charges from +1 to −1 were calculated, in a supercell of 78 atoms whose images lie 9.9 Å apart. There, at one mean-value k-point, away from Γ, VASP relaxed seven defect structures with PBEsol, and then, with r²SCAN, the best at each charge that the defect held. A relaxation stops, often at its first step in the second functional, once it is predicted to gain under 4 meV more in the first or 8 meV in the second, and that gain is counted. One that runs out of steps may have up to 50 meV left. The size correction (after Kumagai and Oba) uses a static permittivity of 9.8.", "Where Sc has a partly filled d or f shell, its levels are less sure, since its starting structures and spins are r²SCAN's, and a hybrid too can misplace such a shell.", "Only the nearest neighbours are listed, so longer bonds may be left out.", "The remaining notes are on the crystal's structure and ground state.", "The gap in r²SCAN is typically 20 to 30% too narrow, by our tests."], "caution": "Some of these results are doubtful; see the notes after them.", "structure": {"cell": {"a": 4.204}, "sites": [["Mg", "4a", 0, 0, 0], ["O", "4b", 0.5, 0.5, 0.5]], "relaxed_in": "r²SCAN", "starting_structure": "a measured one from the Crystallography Open Database"}, "values": {"host_band_gap_eV": 6.54, "stable_charges": [1, 0], "further_charges_may_be_stable": true, "transition_levels": [{"charges": "+1/0", "above_valence_band_eV": null, "below_conduction_band_eV": null}]}, "ground_state": {"method": "r²SCAN", "program": "our DFT code", "energy_above_hull_meV_per_atom": 0, "magnetic_order": "none"}, "notes_on_the_results": {"notes": ["VASP then relaxed the perfect cell and three of the defect's structures in HSE06, on the same lattice. The perfect cell's atoms hardly moved. The valence-band top is the perfect cell's highest level, moved by r²SCAN's step from its k-point to the true top, and the gap of 6.5 eV is HSE06's by our DFT code.", "With r²SCAN, VASP also relaxed the states that are stable or nearly so in a larger supercell, of 160 atoms whose images lie 12.6 Å apart, and corrected them likewise. That changed their energies by −0.02 eV at +1 and +0.01 eV at 0. HSE06 wasn't run in that cell, and its energies at those charges are given the same changes.", "As the Fermi level rises through the gap, the defect's charge goes from +1 to 0. (+1/0) isn't settled: at a charge of 0, the study in r²SCAN, with self-interaction taken out, traps its electron, and the hybrid binds it less than that study does, and by under 0.6 eV if at all, starting from a structure from that study. It isn't known whether the defect can turn negative.", "Counting from the valence-band top, the study from r²SCAN's energies, in the same gap, has (+1/0) at 4.84 eV. That study's energy at a charge of 0 isn't plain r²SCAN's, whose self-interaction tends to spread a carrier. The trapped electron's energy is taken from its orbital, as calculated in the same structure without that carrier. Not all of that study's levels are settled.", "At a charge of +1, it has 6 O at 2.10 Å, where Mg had 6 O at 2.10 Å.", "The defect's own relaxation in HSE06 gained 0.01 eV at +1. With self-interaction taken out, the study in r²SCAN traps an electron 1.70 eV from the conduction-band bottom, at a charge of 0. Methods can differ by half an eV or more on such a carrier, even on one structure.", "These further numbers aren't settled. A state at a charge of 0 isn't counted, since a carrier is bound less than in r²SCAN with its self-interaction taken out. If it is counted, then by HSE06's own states, at +1 and 0, (+1/0) lies 0.28 eV below the conduction-band bottom.", "No starting structure put a second electron into the first one's distortion, so a state with two may lie lower than any here, which would deepen its level or add one.", "HSE06 often makes so wide a gap too narrow, by a few tenths of an eV or, in the widest, by over 2 eV, so levels may lie further from one edge or both than is given, and one just inside the true gap may be missed.", "The remaining notes are on the crystal's structure and ground state.", "Learned potentials relaxed some other structures of this formula and put them higher, and DFT didn't calculate them, so one may still be lower."]}, "run_times": {"this_property": ["Our DFT code, r²SCAN single point (2 atoms, 8×8×8 k-mesh): 4 s on 4 vCPUs (Intel Xeon).", "Our DFT code, HSE06 single point (2 atoms, 7×7×7 k-mesh): 2 s on 16 vCPUs (Intel Xeon).", "Our DFT code, r²SCAN single point with band energies (2 atoms, 10×10×10 k-mesh, bands at 4 k-points): 6 s on 4 vCPUs (Intel Xeon).", "Our DFT code, r²SCAN DFPT Γ-point phonons, permittivity and Born charges with their ground state (2 atoms, 8×8×8 k-mesh, 8×8×8 k-mesh for the density and further k-points of its own for the field's response): 7 s on 4 vCPUs (Intel Xeon).", "pydefect, finite-size charge corrections, 14 runs: 2 to 3 s each on 4 vCPUs, summing to 39 s.", "Its runs, timed or not, include those on the perfect crystal, and the semilocal search for the defect's structures."]}}